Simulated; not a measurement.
{"formula": "CaNi4In", "space_group": "F-43m", "property": "optical response and colour of a metal", "method": {"name": "r²SCAN", "program": "dft", "known_error": "In our tests on 21 metals, its reflectance near 633 nm missed the measured one by 4 percentage points in the median, but by 19 to 28 in copper, TiN and AuAl₂, and in an earlier test by 38 in VN."}, "notes": ["The spectrum is that of independent particles, without local fields or spin–orbit coupling. The free electrons' damping isn't calculated, but taken as 0.1 eV. The transitions between bands are smeared by 0.1 eV, and their lifetimes, which would smooth peaks and dips, are left out.", "A reflectance is a flat surface's at normal incidence, and the colour is that of its mirror reflection in daylight. They and ε are means over polarisations. The film is free-standing and has that mean ε, and the sunlight is AM1.5G. The sphere is far smaller than the wavelength, and a value for a range is a mean over photon energy.", "These are the figures of the magnetic order that is given, and can change much with that order. The plasma energy and colour can be far off if the moments are false.", "The lowest plasmon is taken as the first energy at which ε₁ rises through zero with an ε₂ under 2, or under 5 if that zero is sharp. The strongest peak of energy loss can lie far higher. Over 8 eV ε₁ often grazes zero, so the plasmon can be many eV wide, and another zero could have counted. Its energy hasn't been tested against measurement."], "caution": "The crystal's structure or ground state is in some doubt; see the notes after the results.", "values": {"unscreened_plasma_energy_of_free_electrons_eV": 3.45, "lowest_plasmon_eV": 9.43, "interband_onset_eV": null, "reflectance_percent": {"450 nm": 43, "550 nm": 61, "633 nm": 70, "650 nm": 71}, "permittivity_at_633_nm": {"ε1": -13, "ε2": 14}, "interband_ε2": {"0.5 eV": 71, "0.75 eV": 78, "1 eV": 51, "1.25 eV": 42, "1.5 eV": 33, "2 eV": 13, "3 eV": 7.4, "5 eV": 6.5}, "plasmonic_quality_−ε1/ε2_at_633_nm": 0.91, "colour_CIELAB": {"L*": 83, "a*": 1, "b*": 17, "C*": 17}, "sunlight_absorbed_by_an_opaque_piece_percent": 36, "daylight_through_a_10_nm_film_percent": 36, "absorption_of_a_small_sphere_in_water_um2_per_um3": {"400 to 700 nm": 26, "700 to 1350 nm": 3.6}, "mean_interband_ε2_from_800_to_2500_nm": 55}, "structure": {"cell": {"a": 6.978}, "sites": [["Ca", "4a", 0, 0, 0], ["Ni", "16e", 0.6239, 0.6239, 0.6239], ["In", "4c", 0.25, 0.25, 0.25]], "relaxed_in": "r²SCAN", "starting_structure": "a calculated one from the Open Quantum Materials Database"}, "ground_state": {"method": "r²SCAN", "program": "dft", "energy_above_hull_meV_per_atom": 22, "magnetic_order": "ferromagnetic", "kind_of_order_is_decided_in_this_method": false}, "notes_on_the_results": {"notes": ["The mean ε₁ first rises through zero at 0.44 eV, but with an ε₂ of 79 that is too damped to count as a plasmon. The lowest zero that is sharp, or has little loss, is the plasmon at 9.43 eV.", "Up to 8 eV, the mean ε₂ of the transitions between bands has a local peak of 13 at 3.7 eV. It is already over 1 at 0.3 eV, the lowest energy that is looked at, so no onset is given. A clear window, in which it stays under 1 just above the plasmon, is looked for only where the plasmon lies under 5 eV.", "Between 0.5 and 5 eV, a small sphere of it in water absorbs with its most prominent peak at 2.76 eV, where its cross-section for each volume is 38 μm² per μm³ and ε is −1.8 + 7.4i. By 5 eV that cross-section has risen further, to 72. The sphere's plasmon needs ε₁ near −3.5 and a small ε₂.", "The remaining notes are on the crystal's structure and ground state.", "The magnetic order is undecided, since the lowest states are too close to rank with confidence. DFT often gives a metal weak moments that the real one lacks, so this one's may not be real."]}, "run_times": {"this_property": ["r²SCAN single point with independent-particle optics (6 atoms, 1,024 k-points, 101 bands, k·p interpolation between the k-points, spin-polarised): 95 s on 4 vCPUs (AMD EPYC)."]}}